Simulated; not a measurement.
{"formula": "LaSb3O9", "space_group": "Cmcm", "property": "point defect", "of": {"defect": "O vacancy", "site": ["O", "16h", 0.196, 0.112, 0.0984]}, "method": {"name": "r²SCAN supercell at one k-point, searched from several starting structures in PBEsol, corrected for its size, and set against HSE06's band edges", "program": "VASP 6.6.1, with our DFT code for the band edges and the permittivity, and pydefect 0.10.1 for the correction", "known_error": "Seven anion vacancies' levels were 0.6 eV from measured ones on average; formation energies were 0.5 eV off for Schottky and Frenkel pairs, nearly all in halides, and a like calculation of neutral oxygen vacancies was 0.8 eV off."}, "notes": ["The remaining notes are on the crystal's structure and ground state.", "The gap in r²SCAN is typically 20 to 30% too narrow, by our tests."], "caution": "Some of these results are doubtful; see the notes after them.", "values": {"host_band_gap_eV": 3.51, "stable_charges": [2, 0], "further_charges_may_be_stable": true, "transition_levels": [{"charges": "+2/0", "above_valence_band_eV": 2.29, "below_conduction_band_eV": 1.23}], "formation_energy_with_fermi_level_at_valence_band_top_eV": {"+2": -2.26, "+1": 0.06, "0": 2.31}, "formation_energy_with_fermi_level_in_mid_gap_eV": 1.25, "growth_for_these_energies": {"favours_the_defect": "most", "chemical_potentials_from_elements_at_0_K_eV": {"O": -1.51}, "in_equilibrium_with": ["solid LaSbO₄ from the Materials Project", "solid LaSb₅O₁₂ from the Materials Project"]}, "opposite_growth": {"chemical_potentials_from_elements_at_0_K_eV": {"O": -1.1}, "in_equilibrium_with": ["O₂ gas at 1000 K and 1 bar"], "adds_to_formation_energy_eV": 0.41}, "capture_of_a_carrier": {"charge_before": 0, "captures": "hole", "zero_phonon_line_eV": 2.26, "relaxation_energy_eV": 1.14, "mean_phonon_energy_meV": 53, "huang_rhys_factor": 21.6, "classical_barrier_to_nonradiative_capture_eV": 0.27, "emission_peak_if_radiative_eV": 1.12, "emission_width_at_300_K_eV": 0.66}}, "structure": {"cell": {"a": 6.556, "b": 8.894, "c": 11.816}, "sites": [["La", "4c", 0, 0.2552, 0.25], ["Sb", "4a", 0, 0, 0], ["Sb", "8f", 0, 0.3783, 0.5917], ["O", "4c", 0, 0.5607, 0.25], ["O", "8f", 0, 0.1638, 0.6151], ["O", "8f", 0, 0.3961, 0.074], ["O", "16h", 0.196, 0.112, 0.0984]], "relaxed_in": "r²SCAN", "starting_structure": "a measured one from the Crystallography Open Database"}, "ground_state": {"method": "r²SCAN", "program": "our DFT code", "energy_above_hull_meV_per_atom": 0, "magnetic_order": "none"}, "notes_on_the_results": {"notes": ["Charges from +2 to 0 were calculated, in a supercell of 104 atoms whose images lie 11.0 Å apart. There, at one mean-value k-point, away from Γ, VASP relaxed nine defect structures with PBEsol, and then, with r²SCAN, the best at each charge that the defect held. A relaxation stops, often at its first step in the second functional, once it is predicted to gain under 4 meV more in the first or 8 meV in the second, and that gain is counted. One that runs out of steps may have up to 50 meV left. The size correction (after Kumagai and Oba) uses a static permittivity of 12.7 to 19.9 by axis. Of three sites it is on the one that is lowest at a charge of +2, by 0.02 and 0.36 eV in PBEsol. Its other charges were started only there, and on another site its levels may differ. Of the five sites that O has, only three were calculated.", "Aligned by the mean electrostatic potential, HSE06's valence-band top lies 0.87 eV below r²SCAN's, and its conduction-band bottom 0.28 eV above r²SCAN's, whose gap is 2.37 eV with the supercell's settings. These values leave out spin–orbit coupling, which hardly changes the ground state's gap. Unless it is said below, a deep level stays put while those edges move, so its depth changes by that edge's shift.", "The level (+2/0) takes more than one electron at once, but there the charge +1 lies 0.03 eV higher, so near that a negative U isn't shown.", "At a charge of +2, its 2 nearest Sb (at first 2.00 Å away) move about 0.25 Å outwards. At a charge of 0, its 2 nearest Sb (at first 2.00 Å away) move by up to 0.1 Å outwards and 0.2 Å inwards.", "At a charge of 0 the defect can capture a hole from the valence-band top, which frees 2.26 eV. The atoms then move, by 4.9 amu^½ Å in mass-weighted distance, and give 1.14 eV to phonons, so the emission peaks at 1.12 eV. Of that relaxation, 0.33 eV is the correction for the cell's size, mostly for the ions' polarisation beyond it. The motion and its forces are only those within the cell. By the forces that set off that motion, the phonons' mean energy is 53 meV, and so the Huang–Rhys factor is 22. That makes the band 0.58 eV wide at half its height in the cold, and 0.66 eV at 300 K. The two states' parabolas cross 0.27 eV up, which is the classical barrier to capture without light. Any error in HSE06's gap passes into these energies. This capture is at the level (+1/0), 2.26 eV above the valence-band top and 1.26 eV below the conduction-band bottom. That isn't among the levels above, since the state at a charge of +1 misses being stable by 0.03 eV where it comes nearest. In that state, with one unpaired electron and 67% of the atoms' spin on one Sb and three O, its 2 nearest Sb (at first 2.00 Å away) move by up to 0.2 Å outwards. Stiff modes rule the phonons' mean energy, so the Huang–Rhys factor is a lower bound. The hole is taken from its band's edge, though by this method it first traps itself in this crystal, by 0.43 eV, which would lower the zero-phonon line by as much. In our tests in GaN, this method's emission peaks were 0.15 to 0.9 eV too low.", "No run was made at a negative charge, since the search stops where PBEsol shows no level of the defect's own for more electrons, so such a state isn't ruled out.", "O₂ is taken as no richer than at 1000 K and 1 bar, and all else is at 0 K. With the Fermi level less than 1.13 eV above the valence-band top its energy is below zero, so it would form until it had pushed the Fermi level back.", "HSE06 often makes so wide a gap too narrow, by a few tenths of an eV or, in the widest, by over 2 eV, so levels may lie further from one edge or both than is given, and one just inside the true gap may be missed. The edges' error also passes into the formation energies of charged states, and of those with a shallow or localised carrier.", "The remaining notes are on the crystal's structure and ground state.", "The crystal's relaxation began in space group P2_1/m with 26 atoms in the primitive cell, and ended within 0.03 Å of the higher symmetry of space group Cmcm."]}, "run_times": {"this_property": ["Our DFT code, r²SCAN single point (26 atoms, 24 k-points): 29 s on 4 vCPUs (Intel Xeon).", "Our DFT code, r²SCAN single point (26 atoms, 120 k-points): 14 s on 16 vCPUs (AMD EPYC).", "Our DFT code, HSE06 single point (26 atoms, 24 k-points): 1.8 min on 16 vCPUs (AMD EPYC).", "Our DFT code, r²SCAN single point with band energies (26 atoms, 72 k-points, bands at 4 k-points): 9 s on 16 vCPUs (AMD EPYC).", "Our DFT code, r²SCAN DFPT Γ-point phonons, permittivity and Born charges with their ground state (26 atoms, 48 k-points, further k-points of its own for the field's response): 2.1 min on 16 vCPUs (AMD EPYC).", "pydefect, finite-size charge corrections, 10 runs: 2 to 4 s each on 4 vCPUs (AMD EPYC), summing to 29 s.", "Its runs, timed or not, include those on the perfect crystal, and any on an element, but not those behind its hull of competing phases."]}}